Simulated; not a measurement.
{"formula": "Ag5VO4F2", "space_group": "Amm2", "property": "orbital make-up of the electronic states", "method": {"name": "r²SCAN, with Löwdin's projections of the states", "program": "our DFT code", "known_error": "In our tests on 61 crystals, our DFT code and VASP agreed within 0.05 eV on a centre and 1 point on a share nine times in ten, but another choice of orbitals often changes a share by 10 to 60% of itself, and typically moves a centre by 0.1 eV, or by 0.3 for an early metal's d and 0.7 for a metal's p."}, "notes": ["Our DFT code projects the states on free atoms' orbitals, made orthogonal by Löwdin's method, and our own script averages over energy, so counts and shares are approximate.", "A shell's centre is the mean energy of the middle 80% of its filled states, over all its element's atoms, and its marks are the means around their 10% and 90% points. Its count includes its share of the bonds, so a formally empty shell has one too.", "What a shell has below the lowest energy that is counted, as in the 2s bands of N, O and F, is left out, so its count can be short.", "Energies are from the valence-band top, and states are counted down to −12 eV. A shell may have gaps between its marks, so its centre is a mean and needn't be a level. Weight in a distant band can pull a mark far out, and the centre too.", "The shares of the highest filled and the lowest empty state are means over any states that are degenerate with them. Those within 0.3 eV can differ, since a flatter band nearby can outweigh that state.", "The remaining notes are on the crystal's structure and ground state.", "r²SCAN puts Cu's and Ag's filled d levels too high, so such a compound's gap is typically 0.8 to 1.5 eV too narrow, and can close."], "caution": "Some of these results are doubtful; see the notes after them.", "values": {"filled_shells": {"Ag 4d": {"electrons_per_atom": 9.9, "centre_eV": -2.16, "lower_mark_eV": -4.2, "upper_mark_eV": -1.0}, "V 3d": {"electrons_per_atom": 3.0, "centre_eV": -4.22, "lower_mark_eV": -5.7, "upper_mark_eV": -1.3}, "O 2p": {"electrons_per_atom": 4.9, "centre_eV": -3.71, "lower_mark_eV": -5.5, "upper_mark_eV": -0.9}, "F 2p": {"electrons_per_atom": 5.7, "centre_eV": -3.92, "lower_mark_eV": -5.1, "upper_mark_eV": -1.2}}, "shares_within_0.3_eV_of_the_valence_band_top_percent": {"Ag 4d": 53, "O 2p": 31, "F 2p": 10, "V 3d": 1, "the rest": 4}, "shares_within_0.3_eV_of_the_conduction_band_bottom_percent": {"Ag 4d": 14, "O 2p": 10, "V 3d": 5, "F 2p": 2, "the rest": 69}, "shares_of_the_highest_filled_state_percent": {"Ag 4d": 51, "O 2p": 35, "F 2p": 8, "V 3d": 1, "the rest": 4}, "shares_of_the_lowest_empty_state_percent": {"Ag 4d": 19, "O 2p": 13, "F 2p": 1, "the rest": 66}}, "structure": {"cell": {"a": 6.962, "b": 8.994, "c": 5.486}, "sites": [["Ag", "2a", 0, 0, 0], ["Ag", "8f", 0.2508, 0.1645, 0.3723], ["V", "2b", 0.5, 0, 0.8457], ["O", "4c", 0.3033, 0, 0.0364], ["O", "4e", 0.5, 0.1568, 0.6656], ["F", "4d", 0, 0.1875, 0.6635]], "relaxed_in": "r²SCAN", "starting_structure": "a calculated one from the Alexandria database"}, "ground_state": {"method": "r²SCAN", "program": "our DFT code", "energy_above_hull_meV_per_atom": 24, "magnetic_order": "none"}, "notes_on_the_results": {"notes": ["The rest of the states lies in shells that aren't named, such as most elements' outer s, or in no orbital, as between the atoms. At the conduction-band bottom it is so large that the named shells are a poor description. Most metals' empty p shells aren't projected on, so their neighbours' counts and shares take in part of that weight."]}, "run_times": {"this_property": ["Our DFT code, r²SCAN single point with density of states (12 atoms, 144 k-points, 1,152-point k-mesh for the density of states): 57 s on 16 vCPUs (AMD EPYC)."]}}